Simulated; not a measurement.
{"formula": "LiFeSi2O6", "space_group": "C2/c", "property": "electric field gradients and quadrupole couplings", "method": {"name": "r²SCAN+U (U = 2.5 eV on Fe)", "program": "dft", "known_error": "In our tests on 74 crystals, none a known magnet or with a U, 83 quadrupole couplings lay typically 10% from the measured ones, but small ones can be far off, and in four salts with nearly degenerate d orbitals Fe's Mössbauer splittings were mostly 1.6 to 3 times too large."}, "notes": ["The gradients are for atoms at rest. Vzz is the tensor's principal value of largest size. A coupling is the size of eQVzz/h, for the isotope's tabulated quadrupole moment Q (Stone, IAEA, INDC(NDS)-0833, 2021). A site's number counts its element's sites in the structure's order.", "The gradients are those of the magnetic state, whose order, uneven filling of the orbitals or slight distortion can give a site a gradient or an asymmetry that the structure's symmetry forbids. Where it makes a site's atoms differ, the largest is given. An NQR line leaves out the hyperfine field of that order, which would split it.", "The remaining notes are on the crystal's structure and ground state.", "In our tests on oxides, the gap in r²SCAN with a U missed measured ones by 0.5 eV on average, and was about as often too wide as too narrow.", "r²SCAN+U can choose the wrong magnetic order, or give one to a crystal that really has none."], "caution": "Some of these results are doubtful; see the notes after them.", "values": {"sites": {"Li": {"Vzz_1e21_V_per_m2": -0.095, "asymmetry": 0.06, "Vzz_axis": "towards a neighbouring O", "isotope": "7Li", "quadrupole_coupling_size_MHz": 0.092, "highest_NQR_line_MHz": 0.046}, "Fe": {"Vzz_1e21_V_per_m2": -1.38, "asymmetry": 0.0}, "Si": {"Vzz_1e21_V_per_m2": -2.19, "asymmetry": 0.35}, "O1": {"Vzz_1e21_V_per_m2": 4.82, "asymmetry": 0.95, "isotope": "17O", "quadrupole_coupling_size_MHz": 2.98, "highest_NQR_line_MHz": 0.795}, "O2": {"Vzz_1e21_V_per_m2": 6.16, "asymmetry": 0.15, "isotope": "17O", "quadrupole_coupling_size_MHz": 3.81, "highest_NQR_line_MHz": 1.14}, "O3": {"Vzz_1e21_V_per_m2": 8.56, "asymmetry": 0.08, "isotope": "17O", "quadrupole_coupling_size_MHz": 5.3, "highest_NQR_line_MHz": 1.59}}}, "structure": {"cell": {"a": 9.673, "b": 8.712, "c": 5.302, "beta": 110.26}, "sites": [["Li", "4e", 0, 0.2488, 0.25], ["Fe", "4e", 0, 0.6025, 0.25], ["Si", "8f", 0.2025, 0.0894, 0.7336], ["O", "8f", 0.1169, 0.4145, 0.1498], ["O", "8f", 0.1316, 0.2575, 0.666], ["O", "8f", 0.1441, -0.0044, 0.4506]], "relaxed_in": "r²SCAN+U (U = 2.5 eV on Fe)", "starting_structure": "a measured one from the Crystallography Open Database"}, "ground_state": {"method": "r²SCAN+U", "program": "dft", "energy_above_hull_meV_per_atom": 0, "magnetic_order": "antiferromagnetic"}, "notes_on_the_results": {"notes": ["Where the asymmetry is near 1, Vzz's sign and axis say little."]}, "run_times": {"this_property": ["r²SCAN+U single point with electric field gradients (40 atoms, 112 k-points, spin-polarised): 54 s on 16 vCPUs (AMD EPYC)."]}}